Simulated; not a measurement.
{"formula": "Y5ScMg6", "space_group": "Cmmm", "property": "magnetic ground state among collinear orders", "method": {"name": "r²SCAN", "program": "dft", "known_error": "On metals with no moment on V to Ni or in an f shell in our tests, it told rightly whether a magnet has a net moment or is an antiferromagnet in 4 of 7, gave moments to 7 of 18 that have no magnetic order, and made weak magnets' moments several times too large. Its competing phases and elements may have used any of our builds. Put on one zero, their energies agreed within 0.13 meV per atom in nine of ten, but about one magnetic run in fifty ended in another state."}, "notes": ["The moments are spins alone, and a site's is that within a sphere whose radius is about 0.4 of its atom's shortest bond.", "A label such as Y1 counts that element's sites, in the structure's order."], "caution": "Some of these results are doubtful; see the notes after them.", "structure": {"cell": {"a": 5.338, "b": 16.031, "c": 7.577}, "sites": [["Y", "2a", 0, 0, 0], ["Y", "4i", 0, 0.3303, 0], ["Y", "4j", 0, 0.3343, 0.5], ["Sc", "2d", 0, 0, 0.5], ["Mg", "4l", 0, 0.5, 0.2574], ["Mg", "8n", 0, 0.1629, 0.2568]], "relaxed_in": "r²SCAN", "starting_structure": "a calculated one from the Alexandria database"}, "values": {"magnetic_order": "ferromagnetic", "kind_of_order_is_decided_in_this_method": false, "net_moment_μB_per_formula_unit": 0.3, "magnetisation_T": 0.011, "site_moments_μB": {"Y1": -0.07, "Y2": -0.09, "Y3": 0.1, "Sc": 0.24}, "spin_polarisation_at_fermi_level_percent": -3, "list_of_orders": [{"order": "parallel spins (0.3 μB on only half of the Sc)", "energy_meV_per_magnetic_atom": -0.1}, {"order": "parallel spins", "energy_meV_per_magnetic_atom": 0}, {"order": "no moments", "energy_meV_per_magnetic_atom": 2.9}]}, "ground_state": {"method": "r²SCAN", "program": "dft", "energy_above_hull_meV_per_atom": 7}, "notes_on_the_results": {"notes": ["By their coarse meshes of k-points, the list's energies can be several meV off.", "The polarisation is averaged over about 0.1 eV, and is negative since it favours the minority spin.", "The magnetic order is undecided, since the lowest states are too close to rank with confidence. One of them has a net moment of 0.6 μB per formula unit, and the values are for another. DFT often gives a metal weak moments that the real one lacks, so this one's may not be real.", "This is the lowest state found from eight collinear starts. The list's distances and energies, per Sc, are from rougher runs with fewer k-points, on the structure relaxed from parallel spins. With the full k-points, and relaxed only where that promised a gain, the best other state lies 5.8 meV per Sc higher."]}}